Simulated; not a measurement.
{"formula": "Ag2Hg3US6", "space_group": "C2/m", "property": "refractive index and optical absorption", "method": {"name": "r²SCAN+rVV10 by independent particles, moved to HSE06's gap, without excitons, local fields, phonons or spin–orbit coupling", "program": "dft", "known_error": "In our tests on 54 crystals with direct gaps over 1.2 eV, it missed the refractive index measured below the gap by 3% on average, while Abbe numbers were about a quarter too high, and absorption near the edge was often only half the measured."}, "notes": ["The onsets share the error of HSE06's gap. In our three tests on gaps that end in an empty f level, HSE06 without spin–orbit coupling lay 0 to 1.1 eV above the measured optical gap.", "Coordinates of k are in the reciprocal axes of the conventional cell.", "The remaining notes are on the crystal's structure and ground state.", "The ground state's two gaps alone don't show whether spin–orbit coupling has inverted the bands.", "r²SCAN+rVV10 puts Cu's and Ag's filled d levels too high, so such a compound's gap is typically 0.6 to 1.1 eV too narrow, and can close.", "With spin–orbit coupling a gap in r²SCAN+rVV10 is usually too narrow, unless the bands are inverted, so it needn't be nearer the real one than the gap without."], "caution": "Some of these results are doubtful; see the notes after them.", "structure": {"cell": {"a": 7.55, "b": 10.756, "c": 6.997, "beta": 102.18}, "sites": [["Ag", "4g", 0, 0.1776, 0], ["Hg", "2c", 0, 0, 0.5], ["Hg", "4h", 0, 0.3275, 0.5], ["U", "2b", 0, 0.5, 0], ["S", "4i", 0.2265, 0, 0.1409], ["S", "8j", 0.1693, 0.3304, 0.2516]], "relaxed_in": "r²SCAN+rVV10", "starting_structure": "a calculated one from the Alexandria database"}, "values": {"refractive_index_at_long_wavelengths": 3.15, "electronic_permittivity": 9.9, "refractive_index_at_589_nm": 3.38, "refractive_index_at_589_nm_by_polarisation": {"along b": 3.04, "at 51° from a": 3.22, "at 39° from c": 3.94}, "birefringence_at_long_wavelengths": 0.335, "birefringence_at_589_nm": 0.901, "abbe_number": null, "onset_of_direct_absorption_at_1_per_μm_eV": 1.36, "onset_above_band_gap_eV": 0.16, "onset_of_direct_absorption_at_10_per_μm_eV": 1.76, "direct_absorption_at_589_nm_per_μm": 31, "efficiency_of_an_ideal_solar_cell_0.5_μm_thick_by_direct_absorption_percent": 28.7}, "ground_state": {"method": "r²SCAN+rVV10", "program": "dft", "energy_above_hull_meV_per_atom": 113, "magnetic_order": "none"}, "notes_on_the_results": {"notes": ["Every transition is moved up by 0.83 eV, which makes the least direct gap 1.28 eV, as in HSE06. The band gap in HSE06 is 1.20 eV, and without phonons nothing is absorbed between the two.", "The transition across r²SCAN+rVV10's least direct gap, at a point near k = (0.17, 1, 0.33), is forbidden or nearly so: its Kane energy 2|p|²/m is under 0.01 eV. The first transition at that point whose mean Kane energy is 1 eV or more lies 2.86 eV higher.", "Some polarisation reaches 1 per μm at 1.32 eV, and at 1.43 eV all of them do, a spread of 0.11 eV. The first polarisation lies along b and the last at 29° from a, 90° apart.", "Up to 8 eV, the mean ε₂, smoothed by 0.1 eV, has peaks of 9.4 at 2.1 eV and 9.3 at 4.8 eV.", "Light of 589 nm lies above the direct gap, so the index there is the real part of a complex one, which we haven't tested and which can change fast with the wavelength. The mean index doesn't rise from 656 nm to 486, where it is 3.93 and 2.99, so it has no Abbe number.", "Sunlight (AM1.5G) offers 40.0 mA/cm² above the band gap of 1.20 eV, of which a film 500 nm thick on a mirror, with no reflection at its front, absorbs 34.6 by direct transitions. With only the radiative loss of a perfect absorber with that gap, a film's efficiency would be 28.7%. That is as uncertain as the absorption near the edge.", "The shift exceeds the gap that it corrects, so the strength of the absorption near the edge is uncertain. With an empty 5f shell, the real absorption can begin far under HSE06's gap. UO₃'s begins about 1 eV under it (Wei et al., Chem. Sci. 16, 6744, 2025), and uranyl salts absorb from 2.5 eV (Skrodzki et al., Sci. Rep. 8, 11629, 2018), though our HSE06 gives UO₂F₂ a gap of 5.0 eV. If p, d or f levels of Hg and uranium form a band edge, spin–orbit coupling mixes them, which can brighten a weak or forbidden transition, though not one that parity forbids, and can shrink the spread between polarisations. r²SCAN+rVV10 misplaces the f levels of uranium, so the transitions from or to them are unreliable.", "Spin–orbit coupling, which is left out, narrows the least direct gap by 0.21 eV, and may move the onsets by as much.", "The remaining notes are on the crystal's structure and ground state.", "The crystal's relaxation moved far from the starting structure."]}, "run_times": {"this_property": ["HSE06 single point with band energies (12 atoms, 63 k-points, bands at 9 k-points): 6.2 min on 16 vCPUs (Intel Xeon).", "r²SCAN+rVV10 single point with independent-particle optics (12 atoms, 128 k-points, 64-point k-mesh for the optics, 138 bands, k·p interpolation between the k-points): 30 s on 16 vCPUs (Intel Xeon).", "r²SCAN+rVV10 single point with independent-particle optics (12 atoms, 128 k-points, 1 k-point for the optics, 28 empty bands): 28 s on 16 vCPUs (Intel Xeon).", "Together these used 1.9 vCPU-hours."]}}